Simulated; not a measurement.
{"formula": "Zn2(TeO3)Br2", "space_group": "Pccn", "property": "Bader charges", "method": {"name": "r²SCAN+rVV10, with Bader's analysis of the density", "program": "our DFT code", "known_error": "In our tests on over 100 crystals, our DFT code's and VASP's mean charges of an element differed by 0.01 e in the median, and by about 0.3 e at most, in perchlorates, where our DFT code's match a calculation with all the electrons."}, "notes": ["Sites are numbered by element in the order of the structure's list, and are given only where an element's atoms differ by 0.05 e or more.", "A Bader charge is not an oxidation state: in a salt it's usually smaller, and in an alloy it also counts how the atoms share the space.", "Our own script averages the atoms' charges, and gives any maximum of the density on a bond between two like atoms of a non-metal or metalloid to those atoms.", "The values leave out spin–orbit coupling.", "The remaining notes are on the crystal's structure and ground state.", "The gap in r²SCAN+rVV10 is typically 20 to 30% too narrow, by our tests.", "With spin–orbit coupling a gap in r²SCAN+rVV10 is usually too narrow, so it needn't be nearer the real one than the gap without."], "caution": "The crystal's structure or ground state is in some doubt; see the notes after the results.", "structure": {"cell": {"a": 10.487, "b": 15.97, "c": 7.647}, "sites": [["Zn", "8e", 0.0089, 0.1078, 0.1591], ["Zn", "8e", 0.2361, 0.0237, 0.3998], ["Te", "8e", 0.0286, 0.0945, 0.7104], ["Br", "8e", 0.0877, 0.2122, 0.3471], ["Br", "8e", 0.2078, 0.6287, 0.4423], ["O", "8e", 0.0575, 0.0108, 0.3065], ["O", "8e", 0.0893, 0.0778, 0.94], ["O", "8e", 0.1895, 0.0535, 0.6447]], "relaxed_in": "r²SCAN+rVV10", "starting_structure": "a measured one from the Crystallography Open Database"}, "values": {"mean_charges_e": {"Zn": 1.27, "Te": 2.32, "Br": -0.58, "O": -1.23}, "charges_of_unlike_sites_e": {"Zn1": 1.2, "Zn2": 1.33}, "mean_basin_volumes_Å3": {"Zn": 11.1, "Te": 19.8, "Br": 37.4, "O": 14.1}}, "ground_state": {"method": "r²SCAN+rVV10", "program": "our DFT code", "energy_above_hull_meV_per_atom": 0, "magnetic_order": "none"}, "notes_on_the_results": {"notes": ["The remaining notes are on the crystal's structure and ground state.", "The ground state's band edges weren't searched for again with spin–orbit coupling, so its gap with that may be too wide."]}, "run_times": {"this_property": ["Our DFT code, r²SCAN+rVV10 single point with Bader charges (64 atoms, 36 k-points): 1.9 min on 16 vCPUs (Intel Xeon)."]}}